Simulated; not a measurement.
{"material": "amorphous B₅₃Si₄₇ oxynitride with 32% N", "nominal_atomic_percent": {"B": 21.24, "N": 19.18, "O": 40.75, "Si": 18.83}, "how_its_cells_were_made": "The learned potential PET-MAD-S 1.6 cooled 6 melts of about 101 atoms (starting temperature 3900 to 4300 K) at 110 to 120 K/ps, with its pressure corrected to DFT's, to 45% of their starting temperature, and then to 300 K in a few ps. VASP, in r²SCAN+rVV10 without spin, then relaxed each glass's atoms and volume at 0 K. Springs kept the hot anions from pairing. So fast a quench leaves more disorder than a real glass has, and the composition may really crystallise or unmix.", "caution": "Some of these results are doubtful; see the notes after them.", "cell": "Number 3 of 6. One cell's values scatter about the glass's.", "atoms_in_the_cell": {"B": 21, "N": 19, "O": 41, "Si": 19}, "structure": {"method": "A learned potential's quench, last relaxed in r²SCAN+rVV10 by our DFT code.", "cubic_cell_side_angstrom": 10.72, "positions_angstrom": {"B": [[10.37, 7.09, 4.98], [8.35, 0.85, 3.99], [3.36, 0.13, 0.1], [8.73, 7.36, 7.71], [9.37, 5.34, 2.62], [7.96, 8.14, 5.54], [9.83, 1.05, 0.7], [5.11, 9.06, 2.45], [0.9, 2.6, 0.83], [2.98, 1.54, 5.28], [3.44, 9.16, 4.32], [3.2, 2.75, 0.5], [5.15, 6.54, 6.73], [10.63, 0.74, 7.59], [10.14, 1.86, 5.55], [5.12, 2.27, 5.93], [7.07, 9.59, 3.91], [3.18, 9.86, 6.69], [8.66, 5.22, 9.15], [7.7, 4.75, 0.82], [1.93, 2.5, 3.13]], "N": [[2.9, 9.48, 5.5], [6.9, 3.55, 1.04], [6.16, 5.85, 5.87], [0.14, 3.11, 5.7], [7.66, 1.58, 2.97], [4.83, 4.84, 3.15], [2.22, 9.99, 10.63], [10.34, 2.32, 0.19], [7.96, 2.23, 9.22], [0.18, 2.07, 8.19], [9.37, 4.28, 3.6], [3.95, 8.83, 3.17], [9.01, 1.86, 4.75], [4.58, 3.62, 5.76], [3.45, 10.24, 7.98], [6.13, 10.06, 2.92], [4.59, 10.28, 10.18], [8.17, 6.11, 8.08], [7.88, 8.31, 6.98]], "O": [[6.13, 10.27, 7.81], [8.23, 10.25, 4.25], [5.26, 7.84, 7.12], [4.07, 5.88, 7.24], [6.37, 2.0, 6.5], [9.09, 7.56, 5.03], [3.86, 7.88, 9.76], [8.54, 4.38, 6.13], [10.58, 8.71, 10.31], [10.48, 0.69, 6.23], [6.92, 8.45, 4.67], [2.97, 5.5, 5.01], [0.62, 7.73, 4.28], [2.3, 1.74, 6.46], [8.25, 5.49, 1.83], [1.94, 3.19, 0.16], [6.15, 1.09, 0.7], [10.67, 5.85, 5.49], [5.13, 2.14, 2.74], [2.33, 6.32, 2.63], [4.16, 3.65, 0.81], [2.32, 3.79, 3.15], [10.01, 7.66, 8.0], [3.4, 1.39, 0.59], [9.7, 4.34, 8.97], [10.42, 6.2, 2.43], [10.48, 10.34, 8.33], [5.28, 1.82, 8.75], [1.07, 2.14, 2.12], [1.05, 8.47, 1.86], [2.15, 4.13, 7.28], [8.51, 0.89, 0.61], [1.65, 8.44, 8.43], [7.94, 5.21, 10.28], [5.42, 8.39, 1.26], [6.44, 8.34, 9.45], [6.57, 4.11, 7.92], [4.34, 1.24, 5.47], [6.85, 3.74, 4.25], [10.6, 0.04, 1.21], [2.37, 1.59, 4.06]], "Si": [[3.38, 4.7, 6.38], [5.32, 3.58, 1.96], [7.37, 2.01, 0.17], [6.63, 2.51, 8.06], [2.88, 9.1, 9.25], [4.91, 0.23, 8.63], [1.21, 2.84, 6.99], [9.92, 4.45, 5.24], [6.21, 0.95, 2.34], [6.46, 8.67, 7.83], [7.35, 5.15, 6.93], [8.19, 3.01, 3.76], [0.75, 9.52, 0.69], [5.6, 4.62, 4.72], [0.96, 7.17, 2.79], [5.16, 8.64, 10.43], [0.11, 8.81, 8.73], [9.75, 2.73, 9.3], [3.12, 5.15, 3.42]]}}, "density": {"method": "The volume that VASP's r²SCAN+rVV10 gave after the learned potential's quench.", "known_error": "It was 4% from the measured density (root mean square) in 45 oxide glasses and dense films.", "g_per_cm3": 2.27}, "thermal_conductivity": {"method": "Calculated by the harmonic theory of Allen and Feldman, in r²SCAN+rVV10 without spin, by our plane-wave PAW DFT code. That relaxed the cell's atoms again at its volume, to 0.003 eV/Å, and found its force constants by perturbation theory, at 500 eV and Γ. They were interpolated to 4×4×4 wavevectors, with the long-ranged forces of the Born charges. A mode's diffusivity sums its couplings to the others by the heat flux, and we gave that sum's delta function a Gaussian's standard deviation of 1.9 meV, which is four spacings of the lower half of the modes. The modes have Bose–Einstein statistics, and the structure is frozen at every temperature. Anharmonicity, the long free paths of sound waves, any electrons' heat and a film's interfaces are left out.", "known_error": "It usually reads low, and it failed its check on films. For about 55 bulk oxide glasses at room temperature, it gave a median 0.8 of the measured value, and 0.65 to 1.1 for eight in ten. About a quarter of those were measured as diffusivities, which we multiplied by our own heat capacities. For 19 oxide and nitride films the median was 0.8 too, but that range was 0.5 to 1.6, and it predicted the changes between one laboratory's films no better than assuming none. In–Zn and In–Ga–Zn oxides read 0.45 to 0.75, and no oxide of Hf or Zr could be checked. Other temperatures are nearly unchecked, and the cold values can be much lower still, as Si₃N₄'s was at 100 K.", "at_300_k_w_per_m_k": 0.805, "along_x_y_and_z_at_300_k_w_per_m_k": [0.88, 0.686, 0.848], "by_temperature_w_per_m_k": {"100 K": 0.352, "150 K": 0.511, "200 K": 0.634, "250 K": 0.729, "300 K": 0.805, "400 K": 0.915, "500 K": 0.989, "600 K": 1.04}}, "dielectric_response": {"method": "Perturbation theory in r²SCAN+rVV10 by our DFT code, on a shifted 2×2×2 mesh, with the ions' part from the harmonic modes at Γ. One soft mode can dominate that part in a cell.", "known_error": "These weren't themselves checked against measurements. In 356 oxide cells both constants were a median 2% above those of a method in VASP, whose static constant erred by about 25% against measured oxides. That one was 1.6 to 1.8 times too high for five of nine films with much La or Zr, and only 0.4 to 0.6 of the four highest measured constants, those of Nb₂O₅, SrTa₂O₆, LaLuO₃ and a bismuth borate.", "electronic_dielectric_constant": 2.63, "static_dielectric_constant": 4.63, "mean_born_charges_e": {"B": 2.18, "N": -1.97, "O": -1.67, "Si": 3.18}}, "notes_on_the_results": {"caution": ["In this cell, as last relaxed in r²SCAN+rVV10 by our DFT code, boron has only two neighbours within 2 Å at 2 of 21 sites. The learned potential's fast quench often leaves such atoms, which a real glass needn't have. In r²SCAN+rVV10, cells with them typically have a harmonic mode at 1,800 to 2,100 cm⁻¹, which cells without them lack."]}, "run_times": ["r²SCAN+rVV10 relaxation, perturbation theory with a field and Allen–Feldman sums in our DFT code (100 atoms): 383 s on 16 vCPUs (AMD EPYC)."]}